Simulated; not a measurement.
{"formula": "AgInO2", "space_group": "R-3m", "property": "point defect", "of": {"defect": "Ag on In's site"}, "method": {"name": "r²SCAN supercell at one k-point, searched from several starting structures in PBEsol, corrected for its size, and set against HSE06's band edges", "program": "VASP 6.6.1, with our DFT code for the band edges and the permittivity, and pydefect 0.10.1 for the correction", "known_error": "This sort of defect wasn't checked systematically, but donors' levels deeper than 0.1 eV were 0.4 eV from measured ones on average, and anion vacancies' 0.6 eV; formation energies were 0.5 eV off for Schottky and Frenkel pairs, nearly all in halides, and a like calculation of neutral oxygen vacancies was 0.8 eV off."}, "notes": ["Charges from +2 to −4 were calculated, in a supercell of 64 atoms whose images lie 9.9 Å apart. There, at one k-point, VASP relaxed 19 defect structures with PBEsol, and then, with r²SCAN, the best at each charge that the defect held. A relaxation stops, often at its first step in the second functional, once it is predicted to gain under 4 meV more in the first or 8 meV in the second, and that gain is counted. One that runs out of steps may have up to 50 meV left. The size correction (after Kumagai and Oba) uses a static permittivity of 7.4 to 9.0 by axis.", "The remaining notes are on the crystal's structure and ground state.", "r²SCAN puts Cu's and Ag's filled d levels too high, so such a compound's gap is typically 0.8 to 1.5 eV too narrow, and can close."], "caution": "Some of these results are doubtful; see the notes after them.", "values": {"host_band_gap_eV": 1.62, "stable_charges": [2, 1, 0, -1], "transition_levels": [{"charges": "+2/+1", "above_valence_band_eV": 0.07, "below_conduction_band_eV": 1.55}, {"charges": "+1/0", "above_valence_band_eV": 0.48, "below_conduction_band_eV": 1.13}, {"charges": "0/-1", "above_valence_band_eV": 1.34, "below_conduction_band_eV": 0.27}], "formation_energy_with_fermi_level_at_valence_band_top_eV": {"+2": 0.7, "+1": 0.78, "0": 1.26, "-1": 2.6, "-2": 4.77}, "formation_energy_with_fermi_level_in_mid_gap_eV": 1.26, "growth_for_these_energies": {"chemical_potentials_from_elements_at_0_K_eV": {"Ag": 0.0, "In": -3.59}, "in_equilibrium_with": ["elemental Ag", "solid In₂O₃ from the Materials Project"]}, "unpaired_electrons": {"+2": 0, "+1": 1, "0": 2, "-1": 1}, "capture_of_a_carrier": {"charge_before": 1, "captures": "electron", "zero_phonon_line_eV": 1.13, "relaxation_energy_eV": 0.33, "mean_phonon_energy_meV": 51, "huang_rhys_factor": 6.4, "classical_barrier_to_nonradiative_capture_eV": 0.49, "emission_peak_if_radiative_eV": 0.8, "emission_width_at_300_K_eV": 0.35}}, "structure": {"cell": {"a": 3.284, "c": 18.951}, "sites": [["Ag", "3a", 0, 0, 0], ["In", "3b", 0, 0, 0.5], ["O", "6c", 0, 0, 0.11]], "relaxed_in": "r²SCAN", "starting_structure": "a measured one from the Crystallography Open Database"}, "ground_state": {"method": "r²SCAN", "program": "our DFT code", "energy_above_hull_meV_per_atom": 0, "magnetic_order": "none"}, "notes_on_the_results": {"notes": ["Aligned by the mean electrostatic potential, HSE06's valence-band top lies 0.66 eV below r²SCAN's, and its conduction-band bottom 0.23 eV above r²SCAN's, whose gap is 0.73 eV with the supercell's settings. Unless it is said below, a deep level stays put while those edges move, so its depth changes by that edge's shift.", "At a charge of −1, with one unpaired electron and 44% of the atoms' spin on one Ag, it has 6 O at 2.21 to 2.44 Å, where In had 6 O at 2.18 Å. At a charge of 0, with two unpaired electrons and 35% of the atoms' spin on one Ag, it has 6 O at 2.20 Å, where In had 6 O at 2.18 Å. At a charge of +1, with one unpaired electron and 65% of the atoms' spin on one Ag and two O, it has 6 O at 2.11 to 2.24 Å, where In had 6 O at 2.18 Å. At a charge of +2, it has 6 O at 2.11 to 2.14 Å, where In had 6 O at 2.18 Å.", "By these energies the crystal can't form from O₂ at 1000 K and 1 bar (−1.10 eV for O), so the growth that needs the least of that gas is taken, whether or not it is the best.", "At a charge of +1 the defect can capture an electron from the conduction-band bottom, which frees 1.13 eV. The atoms then move, by 1.5 amu^½ Å in mass-weighted distance, and give 0.33 eV to phonons, so the emission peaks at 0.80 eV. Of that relaxation, 0.12 eV is the correction for the cell's size, mostly for the ions' polarisation beyond it. The motion and its forces are only those within the cell. By the forces that set off that motion, the phonons' mean energy is 51 meV, and so the Huang–Rhys factor is 6.4. That makes the band 0.31 eV wide at half its height in the cold, and 0.35 eV at 300 K. The two states' parabolas cross 0.49 eV up, which is the classical barrier to capture without light. Any error in HSE06's gap passes into these energies. Stiff modes rule the phonons' mean energy, so the Huang–Rhys factor is a lower bound. In our tests in GaN, this method's emission peaks were 0.15 to 0.9 eV too low.", "Where Ag has a partly filled d or f shell, its levels are less sure, since r²SCAN misplaces such a shell. So near the valence-band top, and at so high a charge, (+2/+1) may not lie in the gap at all, given the error of the correction for the cell's size.", "The level (+2/+1) lies inside r²SCAN's own valence band, and would leave the gap if it moved with that edge to HSE06's. The level (+1/0) lies inside r²SCAN's own valence band, and would leave the gap if it moved with that edge to HSE06's. The level (+2/+1) lies so near the valence-band top that the charge +2 may not be stable. Each charge's spin was chosen in PBEsol, at a k-point that splits degenerate levels, so a higher one may be the true one. Only the nearest neighbours are listed, so longer bonds may be left out."]}, "run_times": {"this_property": ["Our DFT code, r²SCAN single point (4 atoms, 196 k-points): 3 s on 4 vCPUs (AMD EPYC).", "Our DFT code, HSE06 single point with band energies (4 atoms, 256 k-points, bands at 3 k-points): 82 s on 16 vCPUs (Intel Xeon).", "Our DFT code, r²SCAN single point with band energies (4 atoms, 432 k-points, bands at 4 k-points): 4 s on 4 vCPUs (Intel Xeon).", "Our DFT code, r²SCAN DFPT Γ-point phonons, permittivity and Born charges with their ground state (4 atoms, 256 k-points, 256-point k-mesh for the field's response in a reduced basis): 5.4 min on 4 vCPUs (Intel Xeon).", "pydefect, finite-size charge corrections, 20 runs: 2 to 3 s each on 4 vCPUs (AMD EPYC), summing to 43 s.", "Its runs, timed or not, include those on the perfect crystal, and any on an element, but not those behind its hull of competing phases."]}}